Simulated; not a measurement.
{"series": "Scattering at the faces of TiSi2 (C54), with one adsorbed Cl in the cell", "what_changes": "the face", "about": "These values are gathered from the members' own records, and the series may have further members that aren't given here. A pair of members is compared in the methods that have both. The methods disagree on it if two put it in opposite orders, each by more than any stated margin, and it's otherwise too close to tell if one is within that margin. Signs are counted likewise. A percentage is null where the mean size is within the margin. Agreement between methods doesn't show that they're right.", "quantities": [{"quantity": "the defect's cross-section, in Å²", "methods_and_checks": ["Plane-wave PAW DFT in the DFT code gave the probabilities with which the face reflects each Bloch state at the Fermi level of a half-infinite crystal into each other one. Boltzmann's equation then gave what that costs a current along the face, with the crystal's own band velocities and one mean free path for all states. Nothing is fitted. Structures were relaxed in r²SCAN (with rVV10 under a sheet), in cells about 1 nm wide, but for steps and ordered layers. A learned potential first relaxed any defects and roughness, and annealed or melted any cover that was laid at random, which may have ordered. All methods share those structures. Faces and their endings were chosen by their geometry, and not by their energies. drift_lost is 0 for a face that keeps every electron's velocity along it, and 1 for a diffuse one, and it passes 1 where electrons are turned back. One minus it is the specularity that gives a thick film the same resistivity under Fuchs' boundary condition on this crystal's own Fermi surface. That isn't the one that the free-electron formula would fit, nor the share that keeps its wavevector. The added resistivity times the thickness is for one such face on a film that is much thicker than the mean free path, and doesn't depend on that path. Both are means over the current's directions in the face, unless one is named. A point defect's cross-section is the rise in drift_lost over the flat bare face's, times the area for each defect. The atoms are frozen. Left out are roughness on scales beyond the cell, any conduction by surface states or by a covering layer itself, collisions while an electron lingers at the face, and a thin film's own quantised bands. This method missed its lab check. The main method differed from 14 measured rises in resistivity of thin single-crystal films, of 6 elemental metals, by a factor of 1.8 on average (all too low), with a guessed roughness or cover and the other face diffuse. In the one magnet it was over fourfold too low. It differed from 12 measured effects of covering or roughening a face by a factor of 2.0 on average, and on differences between one metal's covers did hardly better than predicting none. Nearly all of those measurements are from one laboratory. No compound has a firm check. Earlier calculations of scattering at faces missed too. For adsorbates in eight small cells, a cutoff of 570 eV, a thicker slab and a denser self-consistent mesh each moved drift_lost by at most 1.5%, four times the summed k-points by at most 3% (but one bare face's by 7%), and a deeper and finer relaxation by at most 6%. Cells 1.5 times as wide moved it by at most 3% for four rough faces and by +13% for an oxidised one, and raised four lone adsorbates' cross-sections by 0 to 23%. A smearing of 0.2 eV can itself change a face's reflections. Quantum wave packets, in tight-binding models fitted to DFT, were run on wide unrelaxed films 4 to 10 nm thick, with a lifetime of 15 fs. Their rise over the bulk's resistivity was the following multiple of this model's for the same finite film: 1.07 to 1.4 for rough Cu(111) and Cu(100), 1.4 to 1.6 for rough Rh(111), 1.6 to 2.4 for rough Mo(100), 0.8 to 0.9 for flat Cu(111), 1.2 to 1.3 for flat Rh(111), and 1.6 to 1.9 for flat Mo(100). On flat Cu(100) they gave a rise of 2 to 4%, where this model gives under 0.5%."], "members": [{"member": "TiSi2(001)", "note": "It has one in each 157 Å². In this cell the flat bare face is reconstructed, with its outermost atoms 0.16 Å rms off the crystal's period. It may differ in another cell or when warm.", "r²SCAN": 31.7, "PBEsol": 30.5, "LAK": 33.3}, {"member": "TiSi2(010), ending in Si that lies 0.72 Å above the next layer, of Ti", "note": "It has one in each 163 Å². In this cell the flat bare face is reconstructed, with 4 of its atoms over 0.8 Å from any of the crystal's sites. It may differ in another cell or when warm.", "r²SCAN": 12.9, "PBEsol": 12.5, "LAK": 13.1}], "agreement": {"margin": 1.5, "all methods": {"on_each_member's_sign": {"agree": 2, "disagree": 0}, "on_each_pair's_order": {"agree": 1, "disagree": 0}}, "PBEsol against r²SCAN": {"on_each_member's_sign": {"agree": 2, "disagree": 0}, "on_each_pair's_order": {"agree": 1, "disagree": 0}, "mean_difference": -0.8, "mean_absolute_difference_as_percent_of_the_mean_size": 3.6, "mean_absolute_difference_in_changes_between_members_as_percent_of_their_mean_size": 4.3}, "LAK against r²SCAN": {"on_each_member's_sign": {"agree": 2, "disagree": 0}, "on_each_pair's_order": {"agree": 1, "disagree": 0}, "mean_difference": 0.9, "mean_absolute_difference_as_percent_of_the_mean_size": 4.0, "mean_absolute_difference_in_changes_between_members_as_percent_of_their_mean_size": 7.4}}}, {"quantity": "the rise in resistivity times thickness for one defect on each nm², in µΩ cm nm", "methods_and_checks": ["Plane-wave PAW DFT in the DFT code gave the probabilities with which the face reflects each Bloch state at the Fermi level of a half-infinite crystal into each other one. Boltzmann's equation then gave what that costs a current along the face, with the crystal's own band velocities and one mean free path for all states. Nothing is fitted. Structures were relaxed in r²SCAN (with rVV10 under a sheet), in cells about 1 nm wide, but for steps and ordered layers. A learned potential first relaxed any defects and roughness, and annealed or melted any cover that was laid at random, which may have ordered. All methods share those structures. Faces and their endings were chosen by their geometry, and not by their energies. drift_lost is 0 for a face that keeps every electron's velocity along it, and 1 for a diffuse one, and it passes 1 where electrons are turned back. One minus it is the specularity that gives a thick film the same resistivity under Fuchs' boundary condition on this crystal's own Fermi surface. That isn't the one that the free-electron formula would fit, nor the share that keeps its wavevector. The added resistivity times the thickness is for one such face on a film that is much thicker than the mean free path, and doesn't depend on that path. Both are means over the current's directions in the face, unless one is named. A point defect's cross-section is the rise in drift_lost over the flat bare face's, times the area for each defect. The atoms are frozen. Left out are roughness on scales beyond the cell, any conduction by surface states or by a covering layer itself, collisions while an electron lingers at the face, and a thin film's own quantised bands. This method missed its lab check. The main method differed from 14 measured rises in resistivity of thin single-crystal films, of 6 elemental metals, by a factor of 1.8 on average (all too low), with a guessed roughness or cover and the other face diffuse. In the one magnet it was over fourfold too low. It differed from 12 measured effects of covering or roughening a face by a factor of 2.0 on average, and on differences between one metal's covers did hardly better than predicting none. Nearly all of those measurements are from one laboratory. No compound has a firm check. Earlier calculations of scattering at faces missed too. For adsorbates in eight small cells, a cutoff of 570 eV, a thicker slab and a denser self-consistent mesh each moved drift_lost by at most 1.5%, four times the summed k-points by at most 3% (but one bare face's by 7%), and a deeper and finer relaxation by at most 6%. Cells 1.5 times as wide moved it by at most 3% for four rough faces and by +13% for an oxidised one, and raised four lone adsorbates' cross-sections by 0 to 23%. A smearing of 0.2 eV can itself change a face's reflections. Quantum wave packets, in tight-binding models fitted to DFT, were run on wide unrelaxed films 4 to 10 nm thick, with a lifetime of 15 fs. Their rise over the bulk's resistivity was the following multiple of this model's for the same finite film: 1.07 to 1.4 for rough Cu(111) and Cu(100), 1.4 to 1.6 for rough Rh(111), 1.6 to 2.4 for rough Mo(100), 0.8 to 0.9 for flat Cu(111), 1.2 to 1.3 for flat Rh(111), and 1.6 to 1.9 for flat Mo(100). On flat Cu(100) they gave a rise of 2 to 4%, where this model gives under 0.5%."], "members": [{"member": "TiSi2(001)", "note": "It has one in each 157 Å². In this cell the flat bare face is reconstructed, with its outermost atoms 0.16 Å rms off the crystal's period. It may differ in another cell or when warm.", "r²SCAN": 5.21, "PBEsol": 5.03, "LAK": 5.44}, {"member": "TiSi2(010), ending in Si that lies 0.72 Å above the next layer, of Ti", "note": "It has one in each 163 Å². In this cell the flat bare face is reconstructed, with 4 of its atoms over 0.8 Å from any of the crystal's sites. It may differ in another cell or when warm.", "r²SCAN": 2.5, "PBEsol": 2.43, "LAK": 2.53}], "agreement": {"margin": 0.2, "all methods": {"on_each_member's_sign": {"agree": 2, "disagree": 0}, "on_each_pair's_order": {"agree": 1, "disagree": 0}}, "PBEsol against r²SCAN": {"on_each_member's_sign": {"agree": 2, "disagree": 0}, "on_each_pair's_order": {"agree": 1, "disagree": 0}, "mean_difference": -0.125, "mean_absolute_difference_as_percent_of_the_mean_size": 3.2, "mean_absolute_difference_in_changes_between_members_as_percent_of_their_mean_size": 4.1}, "LAK against r²SCAN": {"on_each_member's_sign": {"agree": 2, "disagree": 0}, "on_each_pair's_order": {"agree": 1, "disagree": 0}, "mean_difference": 0.13, "mean_absolute_difference_as_percent_of_the_mean_size": 3.4, "mean_absolute_difference_in_changes_between_members_as_percent_of_their_mean_size": 7.4}}}]}